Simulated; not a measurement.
{"formula": "Fe(SO4)2", "space_group": "C2/m", "property": "electric field gradients and quadrupole couplings", "method": {"name": "r²SCAN+U+rVV10 (U = 2.5 eV on Fe)", "program": "dft", "known_error": "In our tests on 74 crystals, none a known magnet or with a U, 83 quadrupole couplings lay typically 10% from the measured ones, but small ones can be far off, and in four salts with nearly degenerate d orbitals Fe's Mössbauer splittings were mostly 1.6 to 3 times too large."}, "notes": ["The gradients are for atoms at rest. Vzz is the tensor's principal value of largest size. A coupling is the size of eQVzz/h, for the isotope's tabulated quadrupole moment Q (Stone, IAEA, INDC(NDS)-0833, 2021). A site's number counts its element's sites in the structure's order.", "The gradients are those of the magnetic state, whose order, uneven filling of the orbitals or slight distortion can give a site a gradient or an asymmetry that the structure's symmetry forbids. Where it makes a site's atoms differ, the largest is given. An NQR line leaves out the hyperfine field of that order, which would split it.", "The remaining notes are on the crystal's structure and ground state.", "In our tests on oxides, the gap in r²SCAN with a U missed measured ones by 0.5 eV on average, and was about as often too wide as too narrow.", "r²SCAN+U+rVV10 can choose the wrong magnetic order, or give one to a crystal that really has none."], "caution": "Some of these results are doubtful; see the notes after them.", "structure": {"cell": {"a": 9.191, "b": 6.62, "c": 4.612, "beta": 96.75}, "sites": [["Fe", "2a", 0, 0, 0], ["S", "4i", 0.2014, 0, 0.6581], ["O", "4i", 0.1661, 0, 0.3399], ["O", "4i", 0.3541, 0, 0.7504], ["O", "8j", 0.118, 0.1727, 0.7894]], "relaxed_in": "r²SCAN+U+rVV10 (U = 2.5 eV on Fe)", "starting_structure": "a calculated one from the Alexandria database"}, "values": {"sites": {"Fe": {"Vzz_1e21_V_per_m2": -5.3, "asymmetry": 0.88}, "S": {"Vzz_1e21_V_per_m2": -5.06, "asymmetry": 0.43, "isotope": "33S", "quadrupole_coupling_size_MHz": 8.49, "highest_NQR_line_MHz": 4.38}, "O1": {"Vzz_1e21_V_per_m2": 13.8, "asymmetry": 0.14, "Vzz_axis": "towards a neighbouring S", "isotope": "17O", "quadrupole_coupling_size_MHz": 8.55, "highest_NQR_line_MHz": 2.55}, "O2": {"Vzz_1e21_V_per_m2": 11.0, "asymmetry": 0.48, "Vzz_axis": "towards a neighbouring S", "isotope": "17O", "quadrupole_coupling_size_MHz": 6.82, "highest_NQR_line_MHz": 1.96}, "O3": {"Vzz_1e21_V_per_m2": -12.6, "asymmetry": 0.7, "Vzz_axis": "at 90° to its shortest bond (to S)", "isotope": "17O", "quadrupole_coupling_size_MHz": 7.8, "highest_NQR_line_MHz": 2.17}}}, "ground_state": {"method": "r²SCAN+U+rVV10", "program": "dft", "energy_above_hull_meV_per_atom": 153, "magnetic_order": "antiferromagnetic"}, "notes_on_the_results": {"notes": ["By Löwdin's projections, O1's p orbital along the axis of Vzz holds 1.47 electrons, and the two across it 1.78 each on average; O2's p orbital along the axis of Vzz holds 1.45 electrons, and the two across it 1.70 each on average; O3's p orbital along the axis of Vzz holds 1.81 electrons, and the two across it 1.53 each on average. These counts move charge from anions to cations, so they compare only between sites with like neighbours, and to about 0.03 electron. In our tests such counts followed large changes of a gradient, but not always those of about 10%.", "Where the asymmetry is near 1, Vzz's sign and axis say little.", "The remaining notes are on the crystal's structure and ground state.", "The crystal's relaxation moved far from the starting structure."]}, "run_times": {"this_property": ["r²SCAN+U+rVV10 single point with electric field gradients (22 atoms, 144 k-points, spin-polarised): 31 s on 16 vCPUs (Intel Xeon).", "r²SCAN+U+rVV10 single point (22 atoms, 144 k-points, spin-polarised): 23 s on 16 vCPUs (Intel Xeon).", "Together these used 14 vCPU-minutes."]}}